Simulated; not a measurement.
{"formula": "HgBeSe2", "space_group": "I-42d", "property": "thermal expansion", "method": {"name": "the quasi-harmonic approximation to first order (Grüneisen's relation), by finite displacements in r²SCAN", "program": "The DFT code for the forces and stresses, with our own scripts for the phonons and their sums", "known_error": "In our test of r²SCAN on 31 insulators without moments, mostly simple and all bonded in three dimensions, the mean coefficient near 300 K was typically 9% from the measured one, and nine in ten were within 20%, while the seven whose axes were compared, all uniaxial, were typically 1 × 10⁻⁶/K off along an axis and 4 at worst, which a crystal that expands more may exceed."}, "notes": ["The phonons are frozen waves at 3 special wavevectors, in supercells of up to 32 atoms, with the crystal pulled and pushed by up to 0.8%.", "The modes and the stiffness are kept as at 0 K, so above 300 K a real crystal's coefficient usually rises further than these do.", "The full quasi-harmonic approximation, which lets the crystal soften as it swells and here, as a simplification, takes each frequency as a straight line in the strain, tends to overshoot in insulators.", "The listed modes are at the volume of 0 K, and their Grüneisen parameters are for pressure from all sides. A single mode's is less sure than a group's, above all at a low frequency.", "Left out are defects, melting and other changes of phase, and any anharmonicity beyond the modes' shift with strain.", "A mean coefficient is over the directions, and at one temperature unless a range is named. The bulk moduli are Reuss's bound. Those at 0 and 300 K are the static lattice's at those temperatures' volumes, so they have only the softening that comes from swelling. The modes are grouped by frequency, and their Grüneisen parameters are weighted by heat capacity. Those, the thermal pressures and any compliances are at the volume of 0 K with zero-point motion, and the mean coefficient is the thermal pressure over three times the modulus there.", "Wavevectors q are in the reciprocal axes of the conventional cell.", "The values leave out spin–orbit coupling.", "The remaining notes are on the crystal's structure and ground state.", "The gap in r²SCAN is typically 20 to 30% too narrow, by our tests."], "structure": {"cell": {"a": 5.743, "c": 10.849}, "sites": [["Hg", "4a", 0, 0, 0], ["Be", "4b", 0, 0, 0.5], ["Se", "8d", 0.3128, 0.25, 0.125]], "relaxed_in": "r²SCAN", "starting_structure": "a calculated one from the Alexandria database"}, "values": {"mean_linear_expansion_at_300_K_1e-6_per_K": 8.8, "expansion_by_axis_at_300_K_1e-6_per_K": {"a": 10.0, "b": 10.0, "c": 6.3}, "thermal_pressure_by_axis_at_300_K_MPa_per_K": {"a": 1.7, "b": 1.7, "c": 1.5}, "compliances_at_0_K_per_TPa": {"S11 + S12": 11.9, "S13": -7.35, "S33": 21.7}, "mean_linear_expansion_by_temperature_1e-6_per_K": {"100 K": 4.3, "200 K": 7.4, "300 K": 8.8, "400 K": 9.4, "500 K": 9.8, "700 K": 10.1, "1000 K": 10.3, "1300 K": 10.3}, "mean_linear_expansion_from_300_to_1000_K_1e-6_per_K": 9.9, "fully_quasi_harmonic_expansion_at_300_K_1e-6_per_K": 9.1, "mean_gruneisen_parameter_at_300_K": 0.98, "mean_frequency_by_third_of_the_modes_cm-1": {"lowest": 57, "middle": 159, "highest": 387}, "gruneisen_parameter_by_third_of_the_modes": {"lowest": 0.3, "middle": 1.2, "highest": 1.7}, "part_of_mean_expansion_by_third_of_the_modes_1e-6_per_K": {"lowest": 0.9, "middle": 3.7, "highest": 4.1}, "thermal_pressure_at_300_K_MPa_per_K": 1.6, "zero_point_swelling_percent_of_volume": 0.63, "volume_at_300_K_Å3_per_atom": 22.61, "density_at_300_K_g_per_cm3": 6.75, "static_bulk_modulus_GPa": 63, "bulk_modulus_at_0_K_GPa": 62, "bulk_modulus_at_300_K_GPa": 61, "heat_capacity_at_constant_pressure_at_300_K_J_per_K_mol_atoms": 22.6, "specific_heat_at_300_K_J_per_g_K": 0.245, "calculated_wavevectors": [{"at": "q = (1/4, 0, 1/4)", "percent_of_zone": 25.0, "modes_as_cm-1_and_gruneisen_parameter": [[23, 0.2], [31, -0.1], [39, -0.5], [42, 0.2], [49, 0.7], [52, 0.6], [78, 0.9], [107, 1.1], [112, 0.6], [151, 1.1], [156, 1.2], [159, 1.2], [170, 1.05], [177, 1.27], [182, 1.16], [183, 1.2], [187, 1.13], [197, 1.39], [412, 2.21], [423, 2.07], [444, 2.04], [462, 1.56], [470, 1.72], [490, 1.37]]}, {"at": "q = (1/4, 0, 3/4)", "percent_of_zone": 25.0, "modes_as_cm-1_and_gruneisen_parameter": [[29, -0.1], [34, 0.1], [39, -0.1], [47, 0.1], [51, 0.5], [54, 0.1], [99, 0.7], [117, 0.6], [129, 0.9], [147, 1.3], [152, 1.2], [153, 1.2], [158, 1.2], [170, 1.16], [175, 1.3], [179, 1.28], [189, 1.3], [196, 1.36], [410, 2.23], [418, 2.15], [462, 1.8], [467, 1.77], [472, 1.53], [486, 1.41]]}, {"at": "q = (1/2, 1/4, 1/4)", "percent_of_zone": 50.0, "modes_as_cm-1_and_gruneisen_parameter": [[29, 0.1], [34, 0.4], [39, -0.2], [47, 0.4], [51, 0.1], [57, 0.2], [102, 0.5], [112, 0.5], [131, 1.1], [140, 1.3], [149, 1.3], [154, 1.3], [159, 1.3], [170, 1.22], [177, 1.22], [185, 1.19], [191, 1.26], [200, 1.33], [419, 2.13], [434, 2.08], [445, 1.84], [456, 1.72], [472, 1.65], [488, 1.41]]}]}, "ground_state": {"method": "r²SCAN", "program": "dft", "energy_above_hull_meV_per_atom": 30, "magnetic_order": "none"}, "notes_on_the_results": {"notes": ["As a check, another set that samples the zone more coarsely (3 special wavevectors, in supercells of up to 32 atoms) gives a mean coefficient of 8.7 × 10⁻⁶/K and a mean Grüneisen parameter of 0.98, both at 300 K. Along an axis the two sets' coefficients differ by up to 1.0 × 10⁻⁶/K. Both sets were chosen by the learned potentials PET-OMAD and PET-MAD, which give 9.0 and 9.4 × 10⁻⁶/K for the mean coefficient at 300 K, on structures that the potentials relaxed and DFT didn't.", "In the coarser set of wavevectors, the Grüneisen parameters of the groups of modes differ by up to 0.04, and their mean frequencies by up to 1%.", "Modes with a negative Grüneisen parameter cancel 1% of what the rest adds to the mean coefficient. In the coarser set that share is 3%.", "In DFT the crystal has no imaginary mode at the wavevectors that were calculated for these numbers, near the volume that zero-point motion gives it. It is stable throughout the zone in the learned potentials PET-OMAD, PET-MAD and PET-OMat, on structures that the potentials relaxed and DFT didn't.", "A separate calculation of its harmonic spectrum, by frozen waves, found no imaginary mode at its own wavevectors."]}, "run_times": {"this_property": ["The learned potential PET-OMAD, relaxation, and quasi-harmonic phonons in supercells (8-atom unit cell): 2.6 min on 4 vCPUs (AMD EPYC).", "The learned potential PET-MAD, relaxation, and quasi-harmonic phonons in supercells (8-atom unit cell): 3.2 min on 4 vCPUs (AMD EPYC).", "The learned potential PET-OMat, relaxation, and quasi-harmonic phonons in supercells (8-atom unit cell): 2.7 min on 4 vCPUs (AMD EPYC).", "r²SCAN single point, 12 runs (8 atoms, 147 k-points): 12 to 21 s each on 4 vCPUs (Intel Xeon), summing to 2.8 min.", "r²SCAN single point, 252 runs (32 atoms): from 16 s (32 k-points, 532 eV cutoff) to 1.8 min (40 k-points) on 16 vCPUs, summing to 3.2 h.", "Together these used 52 vCPU-hours."]}}